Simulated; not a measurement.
{"formula": "Sc4Sb3", "space_group": "I-43d", "property": "Bader charges", "method": {"name": "r²SCAN, with Bader's analysis of the density", "program": "our DFT code", "known_error": "In our tests on over 100 crystals, our DFT code's and VASP's mean charges of an element differed by 0.01 e in the median, and by about 0.3 e at most, in perchlorates, where our DFT code's match a calculation with all the electrons."}, "notes": ["A Bader charge is not an oxidation state: in a salt it's usually smaller, and in an alloy it also counts how the atoms share the space.", "Our own script averages the atoms' charges, and gives any maximum of the density on a bond between two like atoms of a non-metal or metalloid to those atoms.", "Electrons between the atoms, as in an electride, count as an atom's unless the density has a maximum there.", "The values leave out spin–orbit coupling.", "The remaining notes are on the crystal's structure and ground state.", "r²SCAN can give a metal moments that are too large, or that the real one lacks, and can choose the wrong order."], "structure": {"cell": {"a": 8.716}, "sites": [["Sc", "16c", 0.0773, 0.0773, 0.0773], ["Sb", "12a", 0.375, 0, 0.25]], "relaxed_in": "r²SCAN", "starting_structure": "a calculated one, made by putting other elements into a structure from the Materials Project or the Crystallography Open Database and relaxing it with the learned potential PET-OMat"}, "values": {"mean_charges_e": {"Sc": 1.4, "Sb": -1.87}, "mean_basin_volumes_Å3": {"Sc": 13.1, "Sb": 37.7}}, "ground_state": {"method": "r²SCAN", "program": "our DFT code", "energy_above_hull_meV_per_atom": 16, "magnetic_order": "ferromagnetic"}, "run_times": {"this_property": ["Our DFT code, r²SCAN single point with Bader charges (14 atoms, 256 k-points, spin-polarised): 1.9 min on 4 vCPUs (AMD EPYC)."]}}